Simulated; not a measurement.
{"material": "amorphous Ti₀.₉Al₀.₁O₁.₉₅ on Ga₂AsSb", "family": "amorphous insulators on silicon, germanium and other cubic channels", "design": {"channel": "Ga2AsSb", "host": "Ti", "guest": "Al", "share": 0.1, "nitrogen": 0}, "what": "one periodic stack of amorphous Ti₀.₉Al₀.₁O₁.₉₅ and Ga₂AsSb(001), with two interfaces", "formula": "Al6Ga48Ti49As20O119Sb20", "method": "A stack is periodic, with two abrupt interfaces on Ga₂AsSb(001), and has no native oxide, interlayer, hydrogen or fixed charge. Both of the channel's faces end in Ga. The insulator has just enough extra anions to take the electrons of the faces' cut bonds. The channel is an unstrained, ordered cell of eight atoms, and not a random alloy. The insulator was melted and quenched between the faces by the learned potential PET-MAD, with every mass set to 25 u, under restraints that keep the channel whole, its back bonds free of anions, the anions apart and the film unpolarised. Then r²SCAN relaxed it for up to about eight steps at one k-point, with the channel's inner planes held, and lined up the two sides by the potentials at their atoms. The insulator's edges are medians over 6 cells of the glass alone, which PET-MAD quenched and r²SCAN relaxed. They are from PBE0 with 1/ε∞ of exact exchange, in one snapshot of PET-MAD's zero-point and 300 K vibrations. The channel's edges are HSE06's at r²SCAN's lattice, with the valence edge raised as spin–orbit coupling raises r²SCAN's. The code is our DFT code, but for the channel's lattice and spin–orbit shift and the glass's ε∞, which are VASP's.", "check_against_measurements": {"summary": "This method failed its check, against internal photoemission from one group on 12 channels and photoemission from seven groups on silicon. Between channels, a change in the insulator's conduction edge over the channel's valence edge was 0.68 eV off (root mean square), where 0.5 was allowed and predicting no change gives 0.70. A change of insulator was 0.69 eV off for electrons, against 0.64, and 0.87 for holes, against 0.92. Without silica, both were about twice as far off as predicting no change. Against internal photoemission, the conduction edges of insulators other than silica lay 0.5 eV too low on silicon, on average, and 0.5 eV too high on germanium. Barriers for holes were 0.7 eV too high on average, and Al₂O₃'s and HfO₂'s on silicon 0.9 to 2.3 eV too high. Nine of the alloy channels weren't compared, SiGe among them. The channel's gap, which the barrier for electrons subtracts, is unchecked, as are the density, the permittivity and the bonds.", "properties": {}}, "caveats": ["The potential feels no long-range field, and it sets where the ions near the interface end up, and so the interface's dipole. Melting eight pairs again in r²SCAN moved their mean barriers by up to 0.7 eV, and the standard errors leave that out.", "A stack has a gap if r²SCAN gives it over 0.3 eV at its one k-point. The others are averaged in, and the mean is unsound if they are the majority.", "By our own rule, a cell is partly crystallised if its cations' strongest Bragg peak is over half a perfect crystal's. Glassy ones have 0.15 to 0.4 of it, and some lie between.", "The hybrid's gaps of these glasses can miss those of real films by about 2 eV either way. Silica's is 9.9 eV against a measured 8.9 (Afanas'ev and Stesmans, 2000)."], "this_stack": {"electron_barrier_ev": 0.561, "hole_barrier_ev": 3.787, "r2scan_gap_at_one_k_point_ev": 0.443}, "mean_of_all_stacks": {"electron_barrier_ev": 1.006, "hole_barrier_ev": 3.342, "percent_with_a_gap": 100.0}, "partly_crystallised": false, "strongest_bragg_peak_of_the_cations": 0.25, "mean_atom_of_the_channel_faces": {"bonds_to_insulator_anions": 2.0, "bonds_to_insulator_cations": 0.125, "bonds_along_the_face": 0.0, "share_with_under_four_bonds": 0.0}, "largest_force_left_ev_angstrom": 0.346, "quench_ps": 14.1, "structure_from_learned_potential": {"lattice_angstrom": [[11.814, 0.0, 0.0], [0.0, 11.814, 0.0], [0.0, 0.0, 34.538]], "sites_fractional": [["Ga", 0.0111, 0.0153, 0.4229], ["Ga", 0.2158, 0.2238, 0.4318], ["Ga", 0.9784, 0.4683, 0.4357], ["Ga", 0.2229, 0.7945, 0.4238], ["Ga", 0.5167, 0.9821, 0.4268], ["Ga", 0.7537, 0.2968, 0.4315], ["Ga", 0.5265, 0.5237, 0.4214], ["Ga", 0.7162, 0.7308, 0.4288], ["As", 0.1173, 0.3682, 0.3897], ["Sb", 0.3766, 0.1227, 0.39], ["As", 0.1102, 0.8891, 0.3769], ["Sb", 0.365, 0.643, 0.3883], ["As", 0.6293, 0.3838, 0.3817], ["Sb", 0.8589, 0.1366, 0.3891], ["As", 0.627, 0.8668, 0.3821], ["Sb", 0.8812, 0.6246, 0.3906], ["Ga", 0.0055, 0.2478, 0.344], ["Ga", 0.2462, 0.0084, 0.3415], ["Ga", 0.0036, 0.7434, 0.3417], ["Ga", 0.2406, 0.5028, 0.3458], ["Ga", 0.5086, 0.2486, 0.3441], ["Ga", 0.7398, 0.0009, 0.3429], ["Ga", 0.505, 0.7466, 0.3417], ["Ga", 0.7505, 0.5073, 0.3426], ["As", 0.125, 0.125, 0.2993], ["Sb", 0.375, 0.375, 0.2993], ["As", 0.125, 0.625, 0.2993], ["Sb", 0.375, 0.875, 0.2993], ["As", 0.625, 0.125, 0.2993], ["Sb", 0.875, 0.375, 0.2993], ["As", 0.625, 0.625, 0.2993], ["Sb", 0.875, 0.875, 0.2993], ["Ga", 0.0087, 0.0, 0.2565], ["Ga", 0.2413, 0.25, 0.2565], ["Ga", 0.0087, 0.5, 0.2565], ["Ga", 0.2413, 0.75, 0.2565], ["Ga", 0.5087, 0.0, 0.2565], ["Ga", 0.7413, 0.25, 0.2565], ["Ga", 0.5087, 0.5, 0.2565], ["Ga", 0.7413, 0.75, 0.2565], ["As", 0.125, 0.375, 0.2138], ["Sb", 0.375, 0.125, 0.2138], ["As", 0.125, 0.875, 0.2138], ["Sb", 0.375, 0.625, 0.2138], ["As", 0.625, 0.375, 0.2138], ["Sb", 0.875, 0.125, 0.2138], ["As", 0.625, 0.875, 0.2138], ["Sb", 0.875, 0.625, 0.2138], ["Ga", 0.0087, 0.25, 0.171], ["Ga", 0.2413, 0.0, 0.171], ["Ga", 0.0087, 0.75, 0.171], ["Ga", 0.2413, 0.5, 0.171], ["Ga", 0.5087, 0.25, 0.171], ["Ga", 0.7413, 0.0, 0.171], ["Ga", 0.5087, 0.75, 0.171], ["Ga", 0.7413, 0.5, 0.171], ["As", 0.125, 0.125, 0.1283], ["Sb", 0.375, 0.375, 0.1283], ["As", 0.125, 0.625, 0.1283], ["Sb", 0.375, 0.875, 0.1283], ["As", 0.625, 0.125, 0.1283], ["Sb", 0.875, 0.375, 0.1283], ["As", 0.625, 0.625, 0.1283], ["Sb", 0.875, 0.875, 0.1283], ["Ga", 0.0108, 0.0029, 0.0847], ["Ga", 0.243, 0.252, 0.0824], ["Ga", 0.0066, 0.5032, 0.0867], ["Ga", 0.2434, 0.7493, 0.0869], ["Ga", 0.4984, 0.0138, 0.0848], ["Ga", 0.7481, 0.2443, 0.0857], ["Ga", 0.5097, 0.5006, 0.0847], ["Ga", 0.7317, 0.7568, 0.0872], ["As", 0.1244, 0.3866, 0.0431], ["Sb", 0.3828, 0.1419, 0.0347], ["As", 0.1389, 0.884, 0.0462], ["Sb", 0.3797, 0.633, 0.0433], ["As", 0.6348, 0.3726, 0.0443], ["Sb", 0.8857, 0.1327, 0.0387], ["As", 0.6124, 0.8813, 0.0469], ["Sb", 0.8747, 0.6388, 0.0484], ["Ga", 0.9912, 0.2983, 0.9972], ["Ga", 0.2701, 0.9794, 0.9976], ["Ga", 0.0298, 0.7485, 0.0094], ["Ga", 0.2139, 0.5429, 0.0044], ["Ga", 0.5579, 0.2429, 0.9936], ["Ga", 0.7233, 0.0108, 0.0082], ["Ga", 0.4754, 0.7895, 0.9999], ["Ga", 0.773, 0.4862, 0.0085], ["O", 0.7277, 0.7627, 0.6841], ["O", 0.9119, 0.6796, 0.7385], ["O", 0.8918, 0.4124, 0.9832], ["O", 0.2503, 0.6052, 0.648], ["O", 0.9018, 0.4229, 0.5374], ["O", 0.7912, 0.1909, 0.7228], ["O", 0.3285, 0.1228, 0.849], ["O", 0.113, 0.6428, 0.9857], ["Ti", 0.2115, 0.6423, 0.497], ["O", 0.7076, 0.2642, 0.4834], ["O", 0.1141, 0.0452, 0.8083], ["Ti", 0.5495, 0.5187, 0.7025], ["Al", 0.9763, 0.8105, 0.7203], ["O", 0.5608, 0.933, 0.7097], ["O", 0.4281, 0.5197, 0.8918], ["O", 0.9335, 0.9228, 0.8354], ["O", 0.6888, 0.3368, 0.5553], ["Ti", 0.3552, 0.8905, 0.4993], ["O", 0.8299, 0.3672, 0.9096], ["Ti", 0.6535, 0.6018, 0.5617], ["O", 0.7524, 0.5505, 0.9577], ["O", 0.6976, 0.5321, 0.5169], ["Ti", 0.3698, 0.3875, 0.4892], ["Ti", 0.3757, 0.7308, 0.7195], ["O", 0.985, 0.9552, 0.4732], ["O", 0.0091, 0.7956, 0.8982], ["O", 0.3221, 0.7404, 0.5086], ["Ti", 0.0185, 0.4163, 0.6482], ["O", 0.0994, 0.7716, 0.6039], ["O", 0.1787, 0.0487, 0.9616], ["Ti", 0.0305, 0.6378, 0.8888], ["O", 0.0397, 0.4156, 0.8533], ["Ti", 0.2616, 0.5246, 0.6986], ["O", 0.3968, 0.1027, 0.6978], ["Ti", 0.7105, 0.4533, 0.7725], ["O", 0.9937, 0.3553, 0.7025], ["Ti", 0.1723, 0.1317, 0.846], ["Ti", 0.1344, 0.0244, 0.756], ["O", 0.4284, 0.0635, 0.6109], ["O", 0.7633, 0.5952, 0.5975], ["O", 0.863, 0.9097, 0.7245], ["O", 0.9102, 0.824, 0.541], ["Ti", 0.6893, 0.3128, 0.9099], ["Ti", 0.0952, 0.6665, 0.6433], ["O", 0.37, 0.2407, 0.7605], ["O", 0.9349, 0.8126, 0.9736], ["O", 0.8701, 0.3801, 0.6332], ["O", 0.5069, 0.6872, 0.691], ["O", 0.3996, 0.6935, 0.5985], ["O", 0.5119, 0.1855, 0.8282], ["Ti", 0.6378, 0.2379, 0.7234], ["O", 0.5885, 0.3888, 0.7323], ["O", 0.5359, 0.5543, 0.8082], ["O", 0.083, 0.8912, 0.7429], ["Ti", 0.1051, 0.4015, 0.808], ["O", 0.5967, 0.7413, 0.5549], ["Ti", 0.3812, 0.5512, 0.6207], ["O", 0.6731, 0.5817, 0.7371], ["O", 0.0907, 0.1285, 0.5232], ["O", 0.0906, 0.5326, 0.6879], ["O", 0.4747, 0.8992, 0.4694], ["O", 0.0512, 0.5071, 0.7689], ["O", 0.7119, 0.1637, 0.9023], ["O", 0.1354, 0.0007, 0.8821], ["O", 0.5851, 0.1216, 0.7549], ["Ti", 0.8409, 0.0451, 0.7438], ["O", 0.2969, 0.0459, 0.5143], ["O", 0.7628, 0.534, 0.8148], ["O", 0.2393, 0.6633, 0.7237], ["O", 0.1369, 0.3642, 0.5462], ["O", 0.9525, 0.0144, 0.9325], ["O", 0.6182, 0.6245, 0.4443], ["O", 0.8422, 0.4238, 0.748], ["Ti", 0.3852, 0.5419, 0.7934], ["O", 0.6369, 0.6004, 0.8809], ["O", 0.6068, 0.0866, 0.4519], ["O", 0.12, 0.3277, 0.6279], ["O", 0.6295, 0.1076, 0.9776], ["O", 0.2071, 0.2729, 0.818], ["Ti", 0.7828, 0.5018, 0.6396], ["O", 0.8761, 0.5892, 0.8893], ["Ti", 0.0737, 0.3528, 0.9027], ["Al", 0.1985, 0.6548, 0.833], ["O", 0.1252, 0.1029, 0.4458], ["Ti", 0.5912, 0.8178, 0.6765], ["Ti", 0.6477, 0.1226, 0.4989], ["O", 0.5393, 0.5162, 0.5864], ["O", 0.8535, 0.5585, 0.6821], ["O", 0.0198, 0.5496, 0.6183], ["O", 0.5077, 0.2745, 0.6108], ["Ti", 0.4134, 0.9686, 0.7233], ["O", 0.4056, 0.5501, 0.7411], ["O", 0.5864, 0.2013, 0.6781], ["Ti", 0.4564, 0.1703, 0.6466], ["O", 0.4127, 0.4919, 0.6713], ["O", 0.2002, 0.6229, 0.8859], ["O", 0.5626, 0.856, 0.6267], ["Ti", 0.076, 0.0957, 0.9281], ["O", 0.6182, 0.3657, 0.8664], ["Ti", 0.664, 0.0381, 0.9249], ["O", 0.0978, 0.6346, 0.5376], ["Ti", 0.5342, 0.4856, 0.8563], ["O", 0.4112, 0.3994, 0.8234], ["O", 0.8478, 0.4005, 0.4572], ["O", 0.62, 0.0094, 0.8331], ["Ti", 0.4789, 0.0422, 0.8556], ["O", 0.9781, 0.1076, 0.7453], ["Ti", 0.6653, 0.6607, 0.9324], ["O", 0.2962, 0.5053, 0.9614], ["Ti", 0.1378, 0.0113, 0.4961], ["Ti", 0.5453, 0.3624, 0.5713], ["Al", 0.782, 0.6573, 0.713], ["O", 0.3489, 0.8632, 0.6928], ["O", 0.459, 0.4086, 0.4496], ["O", 0.1862, 0.8164, 0.8272], ["O", 0.3214, 0.2517, 0.6538], ["Al", 0.2565, 0.3044, 0.6092], ["O", 0.2221, 0.3719, 0.9012], ["O", 0.0068, 0.2977, 0.7836], ["O", 0.7849, 0.0509, 0.7941], ["O", 0.2949, 0.5154, 0.4967], ["O", 0.5209, 0.0228, 0.9052], ["O", 0.7535, 0.7791, 0.8319], ["O", 0.7802, 0.8137, 0.4682], ["O", 0.0587, 0.4866, 0.4811], ["Al", 0.8784, 0.485, 0.9346], ["O", 0.7667, 0.7572, 0.9169], ["O", 0.2827, 0.2049, 0.57], ["O", 0.3211, 0.435, 0.597], ["O", 0.077, 0.2003, 0.8813], ["O", 0.4117, 0.9106, 0.839], ["O", 0.6407, 0.4893, 0.6625], ["Ti", 0.7678, 0.6377, 0.853], ["Ti", 0.8735, 0.8749, 0.9338], ["Ti", 0.6461, 0.1489, 0.8012], ["O", 0.7479, 0.9421, 0.9605], ["Ti", 0.292, 0.2326, 0.7123], ["O", 0.2577, 0.2716, 0.483], ["O", 0.7635, 0.9555, 0.8886], ["Ti", 0.9758, 0.5253, 0.7272], ["O", 0.2261, 0.5152, 0.8111], ["O", 0.1504, 0.6864, 0.4526], ["Ti", 0.2873, 0.5103, 0.9114], ["O", 0.1362, 0.8858, 0.5302], ["O", 0.244, 0.9085, 0.4607], ["O", 0.5959, 0.3281, 0.9511], ["O", 0.0441, 0.6594, 0.8387], ["O", 0.5251, 0.1221, 0.5341], ["O", 0.029, 0.4948, 0.925], ["O", 0.2962, 0.9761, 0.7661], ["Ti", 0.4876, 0.8083, 0.5841], ["Ti", 0.9324, 0.2751, 0.7404], ["O", 0.2435, 0.3821, 0.7163], ["O", 0.415, 0.9166, 0.5536], ["O", 0.4549, 0.3489, 0.5299], ["O", 0.3402, 0.6853, 0.8133], ["O", 0.0444, 0.2524, 0.949], ["Al", 0.1907, 0.2347, 0.5296], ["Ti", 0.3968, 0.0797, 0.558], ["Ti", 0.0542, 0.7825, 0.555], ["Ti", 0.7748, 0.9312, 0.8378], ["Ti", 0.7698, 0.3977, 0.5134], ["Ti", 0.8535, 0.9039, 0.4995], ["O", 0.6939, 0.2946, 0.7878], ["O", 0.5611, 0.7209, 0.962], ["O", 0.3735, 0.8827, 0.9787], ["O", 0.0261, 0.757, 0.6767], ["Ti", 0.369, 0.2553, 0.8118], ["O", 0.4267, 0.8122, 0.7602], ["Ti", 0.0651, 0.8838, 0.8561], ["O", 0.1798, 0.1406, 0.7219], ["Ti", 0.3297, 0.8499, 0.8026], ["Ti", 0.0446, 0.4752, 0.5323], ["O", 0.7599, 0.024, 0.5117]]}, "structure_after_r2scan": {"lattice_angstrom": [[11.814, 0.0, 0.0], [0.0, 11.814, 0.0], [0.0, 0.0, 34.538]], "sites_fractional": [["Ga", 0.0102, 0.0041, 0.4214], ["Ga", 0.2149, 0.2085, 0.4306], ["Ga", 0.9749, 0.4535, 0.4299], ["Ga", 0.2247, 0.7787, 0.4217], ["Ga", 0.5204, 0.9771, 0.4229], ["Ga", 0.744, 0.2845, 0.4298], ["Ga", 0.5199, 0.5193, 0.42], ["Ga", 0.7116, 0.7226, 0.4277], ["As", 0.1173, 0.3557, 0.3878], ["Sb", 0.377, 0.1167, 0.3888], ["As", 0.1103, 0.8802, 0.3764], ["Sb", 0.3659, 0.6396, 0.3856], ["As", 0.6243, 0.3792, 0.3812], ["Sb", 0.8586, 0.1297, 0.3891], ["As", 0.6297, 0.8604, 0.38], ["Sb", 0.8799, 0.6206, 0.3906], ["Ga", 0.002, 0.242, 0.3426], ["Ga", 0.2439, 0.0045, 0.3411], ["Ga", 0.0001, 0.7393, 0.3408], ["Ga", 0.2386, 0.4992, 0.3448], ["Ga", 0.5058, 0.2457, 0.343], ["Ga", 0.7392, 0.999, 0.3419], ["Ga", 0.5045, 0.7454, 0.3399], ["Ga", 0.7481, 0.5051, 0.3424], ["As", 0.125, 0.125, 0.2993], ["Sb", 0.375, 0.375, 0.2993], ["As", 0.125, 0.625, 0.2993], ["Sb", 0.375, 0.875, 0.2993], ["As", 0.625, 0.125, 0.2993], ["Sb", 0.875, 0.375, 0.2993], ["As", 0.625, 0.625, 0.2993], ["Sb", 0.875, 0.875, 0.2993], ["Ga", 0.0087, 0.0, 0.2565], ["Ga", 0.2413, 0.25, 0.2565], ["Ga", 0.0087, 0.5, 0.2565], ["Ga", 0.2413, 0.75, 0.2565], ["Ga", 0.5087, 0.0, 0.2565], ["Ga", 0.7413, 0.25, 0.2565], ["Ga", 0.5087, 0.5, 0.2565], ["Ga", 0.7413, 0.75, 0.2565], ["As", 0.125, 0.375, 0.2138], ["Sb", 0.375, 0.125, 0.2138], ["As", 0.125, 0.875, 0.2138], ["Sb", 0.375, 0.625, 0.2138], ["As", 0.625, 0.375, 0.2138], ["Sb", 0.875, 0.125, 0.2138], ["As", 0.625, 0.875, 0.2138], ["Sb", 0.875, 0.625, 0.2138], ["Ga", 0.0087, 0.25, 0.171], ["Ga", 0.2413, 0.0, 0.171], ["Ga", 0.0087, 0.75, 0.171], ["Ga", 0.2413, 0.5, 0.171], ["Ga", 0.5087, 0.25, 0.171], ["Ga", 0.7413, 0.0, 0.171], ["Ga", 0.5087, 0.75, 0.171], ["Ga", 0.7413, 0.5, 0.171], ["As", 0.125, 0.125, 0.1283], ["Sb", 0.375, 0.375, 0.1283], ["As", 0.125, 0.625, 0.1283], ["Sb", 0.375, 0.875, 0.1283], ["As", 0.625, 0.125, 0.1283], ["Sb", 0.875, 0.375, 0.1283], ["As", 0.625, 0.625, 0.1283], ["Sb", 0.875, 0.875, 0.1283], ["Ga", 0.0126, 0.0006, 0.0848], ["Ga", 0.2453, 0.2493, 0.0824], ["Ga", 0.0072, 0.5014, 0.0865], ["Ga", 0.2464, 0.7461, 0.0869], ["Ga", 0.5001, 0.0118, 0.0845], ["Ga", 0.7489, 0.2425, 0.0855], ["Ga", 0.5111, 0.4983, 0.0847], ["Ga", 0.7339, 0.7539, 0.0872], ["As", 0.1238, 0.3798, 0.0426], ["Sb", 0.382, 0.1359, 0.0331], ["As", 0.1399, 0.8796, 0.046], ["Sb", 0.3795, 0.6266, 0.0423], ["As", 0.6339, 0.3669, 0.0428], ["Sb", 0.8837, 0.1259, 0.0379], ["As", 0.6114, 0.875, 0.0461], ["Sb", 0.8731, 0.6339, 0.0469], ["Ga", 0.992, 0.2861, 0.9968], ["Ga", 0.2706, 0.97, 0.9971], ["Ga", 0.031, 0.7425, 0.0099], ["Ga", 0.2118, 0.5355, 0.005], ["Ga", 0.5591, 0.2331, 0.9922], ["Ga", 0.7228, 0.0023, 0.0072], ["Ga", 0.475, 0.7829, 0.9995], ["Ga", 0.7765, 0.4756, 0.008], ["O", 0.744, 0.7351, 0.68], ["O", 0.923, 0.6515, 0.736], ["O", 0.8956, 0.4023, 0.982], ["O", 0.2401, 0.5652, 0.6369], ["O", 0.9089, 0.3937, 0.5335], ["O", 0.8028, 0.1628, 0.7201], ["O", 0.3366, 0.104, 0.8466], ["O", 0.1114, 0.6351, 0.9861], ["Ti", 0.2121, 0.6421, 0.4985], ["O", 0.7017, 0.2626, 0.4835], ["O", 0.1268, 0.0334, 0.8044], ["Ti", 0.5639, 0.4948, 0.7003], ["Al", 0.9875, 0.7837, 0.7187], ["O", 0.5848, 0.9138, 0.7048], ["O", 0.4212, 0.48, 0.8946], ["O", 0.9386, 0.9081, 0.8342], ["O", 0.6696, 0.3868, 0.5512], ["Ti", 0.3712, 0.8716, 0.4961], ["O", 0.8409, 0.3474, 0.9078], ["Ti", 0.6689, 0.561, 0.5579], ["O", 0.7529, 0.5338, 0.9558], ["O", 0.7444, 0.5468, 0.5109], ["Ti", 0.3561, 0.3806, 0.4882], ["Ti", 0.4039, 0.6951, 0.7242], ["O", 0.9861, 0.9387, 0.4711], ["O", 0.0101, 0.7734, 0.895], ["O", 0.3403, 0.7216, 0.5061], ["Ti", 0.0227, 0.3876, 0.6458], ["O", 0.0868, 0.7471, 0.6002], ["O", 0.1763, 0.0353, 0.9602], ["Ti", 0.0258, 0.6177, 0.883], ["O", 0.0351, 0.3945, 0.8493], ["Ti", 0.2611, 0.4977, 0.6886], ["O", 0.4075, 0.0761, 0.6952], ["Ti", 0.7229, 0.4181, 0.7685], ["O", 0.0044, 0.3255, 0.6997], ["Ti", 0.1802, 0.1139, 0.8445], ["Ti", 0.1426, 0.0036, 0.7525], ["O", 0.4359, 0.0347, 0.6087], ["O", 0.7717, 0.5708, 0.5958], ["O", 0.8731, 0.8817, 0.7223], ["O", 0.8998, 0.814, 0.5389], ["Ti", 0.6958, 0.2971, 0.9075], ["Ti", 0.0915, 0.641, 0.638], ["O", 0.3754, 0.2125, 0.7594], ["O", 0.9439, 0.8106, 0.9724], ["O", 0.8757, 0.3461, 0.631], ["O", 0.5329, 0.6629, 0.6933], ["O", 0.3943, 0.6804, 0.5961], ["O", 0.5207, 0.161, 0.8257], ["Ti", 0.6491, 0.2072, 0.7195], ["O", 0.6029, 0.3588, 0.729], ["O", 0.494, 0.5849, 0.8223], ["O", 0.0924, 0.8662, 0.7416], ["Ti", 0.1158, 0.3805, 0.8074], ["O", 0.5987, 0.6983, 0.5516], ["Ti", 0.3892, 0.5352, 0.6158], ["O", 0.6898, 0.5496, 0.7338], ["O", 0.1021, 0.0956, 0.5231], ["O", 0.0951, 0.5039, 0.6842], ["O", 0.486, 0.8884, 0.465], ["O", 0.0734, 0.4821, 0.765], ["O", 0.7086, 0.1471, 0.8984], ["O", 0.1443, 0.988, 0.8802], ["O", 0.5908, 0.0959, 0.7519], ["Ti", 0.8479, 0.0165, 0.7414], ["O", 0.3029, 0.0157, 0.5145], ["O", 0.7346, 0.5057, 0.8119], ["O", 0.2664, 0.6287, 0.715], ["O", 0.1402, 0.3381, 0.5439], ["O", 0.9542, 0.0006, 0.9256], ["O", 0.6136, 0.6167, 0.4438], ["O", 0.8619, 0.3956, 0.7485], ["Ti", 0.3867, 0.526, 0.7933], ["O", 0.6329, 0.586, 0.8819], ["O", 0.6099, 0.0845, 0.4478], ["O", 0.1357, 0.3119, 0.6257], ["O", 0.6277, 0.0953, 0.9748], ["O", 0.2217, 0.2595, 0.8187], ["Ti", 0.7953, 0.4738, 0.6363], ["O", 0.8688, 0.5702, 0.884], ["Ti", 0.062, 0.3338, 0.9009], ["Al", 0.1922, 0.6404, 0.8277], ["O", 0.1288, 0.0839, 0.4454], ["Ti", 0.607, 0.7924, 0.6731], ["Ti", 0.6483, 0.1167, 0.4955], ["O", 0.5346, 0.5087, 0.5891], ["O", 0.8637, 0.5246, 0.6806], ["O", 0.0055, 0.5237, 0.6179], ["O", 0.5233, 0.2443, 0.6056], ["Ti", 0.4362, 0.937, 0.7197], ["O", 0.4465, 0.5364, 0.7444], ["O", 0.6012, 0.1706, 0.6741], ["Ti", 0.47, 0.1436, 0.6423], ["O", 0.4209, 0.4896, 0.6674], ["O", 0.196, 0.6093, 0.8812], ["O", 0.5772, 0.8219, 0.623], ["Ti", 0.0776, 0.0827, 0.9259], ["O", 0.6215, 0.355, 0.8659], ["Ti", 0.6635, 0.0247, 0.9239], ["O", 0.0827, 0.6131, 0.5334], ["Ti", 0.5258, 0.4714, 0.8588], ["O", 0.434, 0.3823, 0.8171], ["O", 0.8417, 0.3925, 0.4529], ["O", 0.6235, 0.9817, 0.8294], ["Ti", 0.483, 0.0159, 0.8526], ["O", 0.986, 0.0791, 0.7429], ["Ti", 0.6662, 0.6479, 0.9329], ["O", 0.283, 0.4957, 0.9594], ["Ti", 0.1417, 0.9825, 0.4928], ["Ti", 0.522, 0.359, 0.5712], ["Al", 0.7948, 0.6293, 0.7093], ["O", 0.382, 0.8252, 0.6909], ["O", 0.4362, 0.4124, 0.4478], ["O", 0.1866, 0.8019, 0.8281], ["O", 0.336, 0.2256, 0.6505], ["Al", 0.27, 0.2793, 0.6068], ["O", 0.2102, 0.3563, 0.9004], ["O", 0.0276, 0.2701, 0.7802], ["O", 0.7905, 0.023, 0.7911], ["O", 0.2729, 0.5016, 0.5021], ["O", 0.5233, 0.9994, 0.9021], ["O", 0.7576, 0.7551, 0.8309], ["O", 0.7737, 0.813, 0.4658], ["O", 0.0559, 0.4509, 0.4754], ["Al", 0.8779, 0.4686, 0.9338], ["O", 0.7717, 0.742, 0.919], ["O", 0.2908, 0.1806, 0.5677], ["O", 0.3518, 0.3994, 0.5933], ["O", 0.0797, 0.1848, 0.8783], ["O", 0.4112, 0.8873, 0.8356], ["O", 0.653, 0.463, 0.6599], ["Ti", 0.7573, 0.6123, 0.8499], ["Ti", 0.8743, 0.8623, 0.933], ["Ti", 0.6523, 0.1205, 0.7985], ["O", 0.7523, 0.9341, 0.9592], ["Ti", 0.3062, 0.2032, 0.709], ["O", 0.2582, 0.2527, 0.482], ["O", 0.7629, 0.9368, 0.8866], ["Ti", 0.9874, 0.4976, 0.7255], ["O", 0.2353, 0.4931, 0.815], ["O", 0.1578, 0.669, 0.4522], ["Ti", 0.2737, 0.4944, 0.91], ["O", 0.1338, 0.841, 0.523], ["O", 0.2517, 0.8899, 0.4593], ["O", 0.6072, 0.3134, 0.9492], ["O", 0.0399, 0.6353, 0.8326], ["O", 0.5283, 0.109, 0.5308], ["O", 0.0259, 0.4843, 0.9209], ["O", 0.3006, 0.955, 0.7611], ["Ti", 0.5, 0.7786, 0.5798], ["Ti", 0.9476, 0.2455, 0.7386], ["O", 0.2686, 0.3584, 0.7107], ["O", 0.4402, 0.8946, 0.5492], ["O", 0.4539, 0.3395, 0.5254], ["O", 0.3069, 0.6741, 0.7927], ["O", 0.0413, 0.2383, 0.9471], ["Al", 0.1956, 0.2087, 0.5281], ["Ti", 0.4061, 0.0554, 0.5555], ["Ti", 0.0386, 0.7595, 0.551], ["Ti", 0.7794, 0.9083, 0.8367], ["Ti", 0.7792, 0.4, 0.5069], ["Ti", 0.8505, 0.8977, 0.497], ["O", 0.7066, 0.2635, 0.7851], ["O", 0.5635, 0.7093, 0.9625], ["O", 0.3738, 0.8748, 0.9771], ["O", 0.0385, 0.7295, 0.6754], ["Ti", 0.3806, 0.2351, 0.8098], ["O", 0.4464, 0.8048, 0.7598], ["Ti", 0.0685, 0.8694, 0.8568], ["O", 0.1861, 0.12, 0.7179], ["Ti", 0.3258, 0.8375, 0.7974], ["Ti", 0.0513, 0.4485, 0.5258], ["O", 0.7637, 0.0233, 0.5087]]}, "definitions": "The barrier for holes is the channel's valence edge less the insulator's, and that for electrons is the insulator's conduction edge less the channel's. By our own rule, the glass's valence edge passes over one filled level for every 20 anions, which in oxides usually puts it 0.2 to 0.7 eV under the highest, and with nitrogen can put it further. Its conduction edge passes over up to as many empty levels that are spread over fewer than ten atoms.", "run_times": ["r²SCAN and HSE06 on the channel's crystal in our DFT code (8 atoms): 91 s on 16 vCPUs (AMD EPYC).", "melt, quench and vibrations of the glass with PET-MAD, 6 runs (106 atoms): 2,330 to 3,290 s each on 4 vCPUs (AMD EPYC).", "r²SCAN relaxation of the glass in our DFT code, 6 runs (106 atoms): 191 to 702 s each on 16 vCPUs (AMD EPYC, Intel Xeon).", "levels of the glass in our DFT code, once with HSE06 and twice with dielectric-dependent PBE0, 6 runs (106 atoms): 245 to 395 s each on 16 vCPUs (AMD EPYC).", "melt and quench of the insulator on the channel with PET-MAD, 10 runs (262 atoms): 680 to 1,458 s each on 16 vCPUs (AMD EPYC, Intel Xeon).", "r²SCAN relaxation of the stack in our DFT code, 10 runs (262 atoms): 291 to 994 s each on 16 vCPUs (AMD EPYC, Intel Xeon)."]}